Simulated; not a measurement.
{"formula": "LiInS2", "space_group": "Pna2_1", "property": "the gap in a hybrid made for molecules, with unscreened exchange at long range", "method": {"name": "a long-range corrected hybrid, starting from the crystal as relaxed in r²SCAN", "program": "dft", "settings": {"hybrid": "LC-wPBE"}, "run_in": "LC-ωPBE", "as_run": ["The DFT code calculated the crystal as relaxed in r²SCAN, with no atom moved, in LC-ωPBE, which has no exact exchange at short range and 100% at long range, on PBE."], "in_general": "CAM-B3LYP (Yanai et al., 2004) and LC-ωPBE (Vydrov and Scuseria, 2006) lack a crystal's screening. Spin–orbit coupling and zero-point motion are left out. Allowing for those, in our tests CAM-B3LYP's gaps were 1 to 3 eV too wide in semiconductors and main-group oxides, and LC-ωPBE's 4 to 5, reaching 5 and 7 with partly filled d shells. CAM-B3LYP was within about 1 eV in alkali halides and alkaline-earth fluorides. The DFT code gives the levels and the moments. Our own scripts find the band edges, taking levels between the k-mesh's points from a like hybrid of shorter range."}, "notes": ["The DFT code calculated the crystal as relaxed in r²SCAN, with no atom moved, in LC-ωPBE, which has no exact exchange at short range and 100% at long range, on PBE."], "structure": {"cell": {"a": 6.934, "b": 8.095, "c": 6.527}, "sites": [["Li", "4a", 0.0852, 0.1242, 0], ["In", "4a", 0.0812, 0.6256, 0.0019], ["S", "4a", 0.081, 0.6279, 0.3818], ["S", "4a", 0.083, 0.1231, 0.3751]], "relaxed_in": "r²SCAN", "starting_structure": "a measured one from the Crystallography Open Database"}, "values": {"band_gap_by_LC-ωPBE_in_eV": 8.26}, "notes_on_the_results": {"notes": ["Band gap (LC-ωPBE): 8.26 eV, direct, at Γ. r²SCAN's own gap is 2.76 eV, and direct."]}, "run_times": {"this_calculation": ["LC-ωPBE single point (16 atoms, 36 k-points): 64 s on 16 vCPUs (AMD EPYC).", "The DFT code, double-range-separated hybrid single point with band energies (16 atoms, 36 k-points, bands at 4 k-points): 3.5 min on 16 vCPUs (Intel Xeon).", "Together these used 74 vCPU-minutes."]}}